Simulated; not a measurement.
{"material": "amorphous As₁₇Te₈₃", "family": "selector and phase-change alloys", "design": {"base": "Te", "second": "As", "second_percent": 17, "third": null, "third_percent": 0, "fourth": null, "fourth_percent": 0}, "nominal_atomic_percent": {"As": 17.0, "Te": 83.0}, "method": "One cell of this glass. A learned potential (a NEP) made a melt of about 100 atoms at 1400 K. The DFT code then cooled it on r²SCAN+rVV10's own forces, from 1200 to 300 K at 14 K/ps under 0.3 GPa, at Γ, with large-core PAW datasets, a cutoff of 300 eV, a smearing of 0.15 eV, steps of 12 fs and a loose convergence of the electrons. It then relaxed the atoms and the volume at 0 K, with its usual datasets. One cell's values scatter about the glass's. The load was chosen to bring six trial glasses near their measured densities when a learned potential cooled them. So fast a quench leaves more disorder than a real glass has, and the composition may really crystallise or unmix. The DFT code calculated the cells in r²SCAN+rVV10 at Γ, without spin. A cell counts as relaxed if no force is over 0.15 eV/Å. A learned potential proposes how the ions follow a strain or a field, and directions in which it slides are pinned. That can leave one cell's modulus a fifth too high. The moduli are Voigt's averages, an upper bound. Neighbours are counted within 0.4 Å of the sum of their covalent radii but not across four-membered rings, and their means are over the atoms. The mean bond length averages each kind of bond's median. The formation energy is from the elements' crystals, in the same build and at the same cutoff but on their own k-meshes, with no correction. The electrons' responses are plain r²SCAN's. ε∞ and the Born charges are by perturbation theory, on a shifted 2×2×2 mesh. The spectrum is the DFT code's, of independent electrons on a 2×2×2 mesh, with the empty bands raised by HSE06's shift. Tauc's line is fitted where α is 100,000 to 400,000 per cm. The index is at 1550 nm, from that spectrum alone. The index leaves out the defects' absorption, below the Tauc gap or under 0.25 eV in r²SCAN. From that cut up to the foot of the range of Tauc's fit, or to 0.2 eV above the cut if that is higher, ε₂ is capped by a curve of Tauc's form, (1 − cut/E)², which is scaled to meet the spectrum there, so that ε₂ falls to zero with no step. That shape is a choice. The cut, and the share of ε₂ that the cap keeps, are the whole glass's. A nearly gapless cell's index can be a fifth from the others'. In plain r²SCAN this cell's gap is 0.68 eV at Γ, but 0.55 eV on the spectrum's mesh, so a gap at Γ overstates its band gap.", "check_against_measurements": "None of these values has been checked against measurements.", "atoms_in_the_cell": {"As": 18, "Te": 86}, "density_g_per_cm3": 5.45, "youngs_modulus_gpa": null, "mean_coordination": 2.212, "mean_bond_length_angstrom": 2.726, "formation_energy_ev_per_atom": 0.115, "static_dielectric_constant": 26.255, "refractive_index": 4.207, "tauc_gap_ev": 0.788, "bulk_modulus_gpa": null, "shear_modulus_gpa": null, "electronic_dielectric_constant": 16.039, "hse06_gap_between_levels_at_gamma_ev": 1.015, "failures": [], "structure_relaxed_by_dft": {"cubic_cell_side_angstrom": 15.543, "positions_angstrom": {"As": [[4.964, 3.812, 4.919], [2.188, 1.728, 13.485], [7.203, 6.813, 0.861], [3.399, 7.212, 5.704], [13.73, 7.07, 10.631], [12.849, 1.737, 1.078], [7.304, 0.971, 6.66], [12.816, 13.312, 12.009], [0.014, 14.739, 7.523], [13.579, 10.627, 1.446], [4.713, 11.777, 10.791], [12.524, 6.774, 8.476], [9.659, 14.654, 4.508], [0.041, 8.576, 10.031], [10.538, 4.968, 2.245], [14.441, 14.07, 15.476], [3.976, 3.045, 14.533], [13.54, 15.127, 2.048]], "Te": [[14.475, 8.575, 15.47], [8.171, 12.186, 14.234], [6.851, 0.876, 14.385], [0.37, 0.23, 3.209], [5.037, 10.476, 14.886], [7.443, 4.185, 0.979], [14.017, 9.727, 3.861], [3.859, 1.423, 5.074], [12.983, 3.804, 12.017], [5.777, 14.213, 10.629], [0.886, 12.458, 10.181], [13.452, 4.812, 14.648], [5.801, 0.106, 3.296], [9.42, 3.264, 11.952], [2.885, 14.713, 0.311], [1.739, 2.734, 7.114], [12.431, 12.601, 14.558], [9.458, 1.061, 2.637], [12.077, 2.726, 3.47], [14.183, 10.76, 10.415], [13.146, 14.644, 8.682], [3.335, 11.811, 13.116], [10.549, 15.196, 0.496], [6.676, 13.523, 5.849], [2.271, 10.008, 8.257], [8.41, 12.671, 7.961], [14.907, 1.074, 5.625], [7.294, 6.457, 4.301], [15.374, 12.591, 6.095], [0.488, 14.078, 12.403], [8.812, 7.358, 6.428], [13.952, 4.699, 4.037], [7.736, 7.517, 13.962], [3.317, 2.293, 1.414], [5.22, 6.633, 13.172], [7.019, 6.524, 10.168], [10.498, 12.473, 11.045], [4.755, 7.882, 9.124], [4.353, 4.713, 2.364], [7.406, 10.269, 8.795], [14.254, 7.991, 6.961], [6.838, 10.465, 11.521], [5.014, 7.975, 3.742], [9.957, 11.503, 3.283], [7.058, 1.93, 9.145], [12.244, 12.558, 7.086], [7.508, 10.361, 2.712], [10.003, 3.972, 15.439], [0.188, 12.142, 1.222], [0.649, 7.064, 1.898], [0.361, 5.376, 6.84], [10.549, 9.209, 15.243], [2.436, 13.327, 5.403], [5.874, 10.947, 4.958], [9.563, 7.591, 1.811], [3.854, 8.015, 15.179], [12.003, 7.97, 13.19], [8.832, 14.254, 12.366], [3.163, 5.823, 9.988], [9.892, 7.683, 11.281], [1.903, 9.362, 5.445], [2.133, 9.292, 2.415], [12.791, 6.302, 2.05], [3.046, 1.986, 10.976], [3.956, 12.131, 7.473], [1.321, 8.075, 12.344], [1.884, 5.453, 4.396], [12.259, 13.878, 4.605], [15.049, 2.96, 0.437], [7.506, 3.01, 4.984], [4.784, 14.685, 13.648], [4.099, 3.947, 8.152], [11.01, 8.858, 9.042], [8.119, 5.192, 8.025], [15.055, 4.819, 10.505], [9.909, 0.657, 6.639], [11.378, 9.622, 4.839], [3.33, 15.145, 9.591], [12.259, 0.332, 12.387], [8.184, 13.746, 0.934], [14.87, 0.892, 11.541], [1.87, 4.336, 13.611], [6.778, 3.089, 12.598], [0.759, 10.179, 14.06], [4.369, 13.532, 2.307], [9.61, 1.151, 10.109]]}}, "notes_on_the_results": {"why_null": "Values of youngs_modulus_gpa, bulk_modulus_gpa and shear_modulus_gpa that aren't known to be sound are left out."}, "run_times": ["melt and quench on a learned NEP in LAMMPS, and an anneal on PET-MAD-S 1.6, of which only 4 hot melts are used here, 6 runs (97 to 104 atoms): 600 to 1,588 s each on 4 vCPUs (AMD EPYC, Intel Xeon).", "r²SCAN+rVV10 dynamics in the DFT code, for one of a quench's four stages, 16 runs (97 to 104 atoms): 140 to 259 s each on one H100.", "r²SCAN+rVV10 relaxation, 4 runs (97 to 104 atoms): 166 to 643 s each on 8 vCPUs (AMD EPYC, Intel Xeon).", "r²SCAN optical spectrum and HSE06 levels in the DFT code, 4 runs (97 to 104 atoms): 139 to 224 s each on 16 vCPUs (AMD EPYC, Intel Xeon).", "r²SCAN+rVV10 elastic constants in the DFT code, with the ions' moves proposed by the learned potential PET-MAD-S 1.6, 4 runs (97 to 104 atoms): 277 to 792 s each on 16 vCPUs (AMD EPYC, Intel Xeon).", "r²SCAN response to a field in the DFT code, 4 runs (97 to 104 atoms): 27 to 54 s each on one H100.", "r²SCAN+rVV10 force constants in the DFT code, along moves proposed by the learned potential PET-MAD-S 1.6, 4 runs (97 to 104 atoms): 131 to 200 s each on 16 vCPUs (AMD EPYC, Intel Xeon)."]}